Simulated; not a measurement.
{"formula": "Ga3AlO6", "space_group": "R-3", "property": "point defect", "of": {"defect": "Si on Ga's site", "site": ["Ga", "6c", 0, 0, 0.0737]}, "method": {"name": "HSE06 supercell at one k-point, with the atoms relaxed from where r²SCAN left them after a search in PBEsol, and corrected for its size, with r²SCAN's changes of energy in a larger supercell of 220 atoms", "program": "VASP 6.6.1, with our DFT code for the band gap and the permittivities, and pydefect 0.10.1 for the correction", "known_error": "Twenty donors' levels were 0.13 eV from measured ones on average, but the eight deeper than 0.1 eV were 0.3 off and the worst 1.2; those tests had no larger supercell and no relaxation in the hybrid."}, "notes": ["Only the nearest neighbours are listed, so longer bonds may be left out. An element's sites are numbered in the order in which the structure lists them.", "The remaining notes are on the crystal's structure and ground state.", "The gap in r²SCAN is typically 20 to 30% too narrow, by our tests."], "caution": "Some of these results are doubtful; see the notes after them.", "structure": {"cell": {"a": 4.929, "c": 26.675}, "sites": [["Ga", "6c", 0, 0, 0.0737], ["Ga", "6c", 0, 0, 0.1784], ["Ga", "6c", 0, 0, 0.3213], ["Al", "6c", 0, 0, 0.4258], ["O", "18f", 0.001, 0.2994, 0.3759], ["O", "18f", 0.0109, 0.6955, 0.1246]], "relaxed_in": "r²SCAN", "starting_structure": "an ordered model of a disordered alloy, made by putting other elements into a structure from the Materials Project or the Crystallography Open Database and relaxing it with the learned potential PET-OMat"}, "values": {"host_band_gap_eV": 5.29, "stable_charges": [1, 0], "transition_levels": [{"charges": "+1/0", "above_valence_band_eV": 5.27, "below_conduction_band_eV": 0.02, "kind": "shallow donor"}]}, "ground_state": {"method": "r²SCAN", "program": "our DFT code", "energy_above_hull_meV_per_atom": 21, "magnetic_order": "none"}, "notes_on_the_results": {"notes": ["Charges from +1 to −1 were calculated, in a supercell of 80 atoms whose images lie 9.9 Å apart. There, at one mean-value k-point, away from Γ, VASP relaxed 39 defect structures with PBEsol, and then, with r²SCAN, the best at each charge that the defect held. A relaxation stops, often at its first step in the second functional, once it is predicted to gain under 4 meV more in the first or 8 meV in the second, and that gain is counted. One that runs out of steps may have up to 50 meV left. The size correction (after Kumagai and Oba) uses a static permittivity of 11.5 to 16.3 by axis. Each of three sites of Ga had its own search through the charges. The numbers here are for the site Ga1, on which the defect costs least in r²SCAN, to within 0.05 eV, at a charge of +1.", "VASP then relaxed the perfect cell and three of the defect's structures in HSE06, on the same lattice. The perfect cell's atoms hardly moved. The valence-band top is the perfect cell's highest level, moved by r²SCAN's step from its k-point to the true top. The gap of 5.29 eV is HSE06's by our DFT code on r²SCAN's structure, plus the 0.01 eV by which relaxing widened it at the cell's k-point.", "With r²SCAN, VASP also relaxed the states that are stable or nearly so in a larger supercell, of 220 atoms whose images lie 13.0 Å apart, and corrected them likewise. That changed their energies by −0.03 eV at +1. HSE06 wasn't run in that cell, and its energies at those charges are given the same changes.", "As the Fermi level rises through the gap, the defect's charge goes from +1 to 0. (+1/0) is shallow: no deeper state of its electron was found, and a hydrogen-like model with a calculated band mass of 0.3 free-electron masses binds it by roughly 0.024 eV. No negative state was found to be stable in the gap.", "Counting from the valence-band top, the study from r²SCAN's energies, in HSE06's gap of 5.28 eV on r²SCAN's structure, has (+1/0) shallow, about 0.024 eV from the conduction-band bottom by a hydrogen-like model.", "At a charge of +1, it has 6 O at 1.78 to 1.87 Å, where Ga had 6 O at 1.92 to 2.04 Å.", "In HSE06 some of the charge is in a band at a charge of 0, so that state is left out.", "The defect's own relaxation in HSE06 gained 0.01 eV at +1 and 0.04 eV at −1.", "At a charge of −1 the extra electrons spread widely from each of the search's usual starting structures that settled in PBEsol, whose conduction band lies too low. So four distorted starting structures were relaxed again at a k-point where that band lies 0.80 eV higher. The lowest structure that kept those electrons localised was relaxed in r²SCAN at the usual k-point, and kept them there too.", "The levels on the other sites are only for information, and are from r²SCAN's energies in the first supercell, counted from HSE06's valence-band top. On Ga3 it costs 0.22 eV more in mid-gap, and has (+1/0) shallow, about 0.024 eV from the conduction-band bottom by a hydrogen-like model. On Ga2 it costs 0.34 eV more in mid-gap, and has (+1/0) shallow, about 0.024 eV from the conduction-band bottom by a hydrogen-like model.", "These further numbers aren't settled. A state at a charge of 0 isn't counted, since some of the charge is in a band. If it is counted, then by HSE06's own states, at +1, 0 and −1, (+1/0) lies 0.66 eV inside the conduction band. The energy of so spread an electron depends on the cell. At its one k-point, the perfect crystal's lowest empty level lies 1.07 eV above the conduction-band bottom, and the electron gains up to 0.17 eV by exchange with itself.", "A shallow level's depth isn't the hybrid's own, since the model takes its mass and permittivity from the study in r²SCAN. HSE06 often makes so wide a gap too narrow, by a few tenths of an eV or, in the widest, by over 2 eV, so levels may lie further from one edge or both than is given, and one just inside the true gap may be missed."]}, "run_times": {"this_property": ["Our DFT code, r²SCAN single point (20 atoms, 50 k-points): 4 s on 4 vCPUs (AMD EPYC).", "Our DFT code, HSE06 single point with band energies (20 atoms, 32 k-points, bands at 2 k-points): 32 s on 16 vCPUs (AMD EPYC).", "Our DFT code, r²SCAN single point with band energies (20 atoms, 108 k-points, bands at 4 k-points): 10 s on 4 vCPUs (AMD EPYC).", "Our DFT code, r²SCAN DFPT Γ-point phonons, permittivity and Born charges with their ground state (20 atoms, 50 k-points, further k-points of its own for the field's response): 22 s on 16 vCPUs (AMD EPYC).", "pydefect, finite-size charge corrections, 50 runs: 2 to 4 s each on 4 vCPUs, summing to 1.9 min.", "Its runs, timed or not, include those on the perfect crystal, and the semilocal search for the defect's structures."]}}